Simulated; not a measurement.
{"formula": "Eu2Cr2O7", "space_group": "C2/m", "property": "Bader charges", "method": {"name": "r²SCAN+U (U = 1 eV on Cr), with Bader's analysis of the density", "program": "our DFT code", "known_error": "In our tests on over 100 crystals, our DFT code's and VASP's mean charges of an element differed by 0.01 e in the median, and by about 0.3 e at most, in perchlorates, where our DFT code's match a calculation with all the electrons."}, "notes": ["Sites are numbered by element in the order of the structure's list, and are given only where an element's atoms differ by 0.05 e or more.", "A Bader charge is not an oxidation state: in a salt it's usually smaller, and in an alloy it also counts how the atoms share the space.", "Our own script averages the atoms' charges, and gives any maximum of the density on a bond between two like atoms of a non-metal or metalloid to those atoms.", "Electrons between the atoms, as in an electride, count as an atom's unless the density has a maximum there.", "The remaining notes are on the crystal's structure and ground state.", "r²SCAN can make the volume of a compound of divalent Eu 5% too small. It also binds trivalent Eu too weakly, by about 0.6 eV for each Eu atom beyond its usual error, in our test against measurement.", "r²SCAN+U can choose the wrong magnetic order, or give one to a crystal that really has none."], "caution": "The crystal's structure or ground state is in some doubt; see the notes after the results.", "structure": {"cell": {"a": 7.256, "b": 9.51, "c": 4.947, "beta": 102.26}, "sites": [["Eu", "4g", 0, 0.3052, 0], ["Cr", "4i", 0.2232, 0, 0.4098], ["O", "2c", 0, 0, 0.5], ["O", "4i", 0.3875, 0, 0.7195], ["O", "8j", 0.2378, 0.1502, 0.2175]], "relaxed_in": "r²SCAN+U (U = 1 eV on Cr)", "starting_structure": "a calculated one from the Alexandria database"}, "values": {"mean_charges_e": {"Eu": 2.0, "Cr": 2.06, "O": -1.16}, "charges_of_unlike_sites_e": {"O1": -1.11, "O2": -1.16, "O3": -1.17}, "mean_basin_volumes_Å3": {"Eu": 17.2, "Cr": 8.0, "O": 16.6}}, "ground_state": {"method": "r²SCAN+U", "program": "our DFT code", "energy_above_hull_meV_per_atom": 125, "magnetic_order": "ferromagnetic"}, "notes_on_the_results": {"notes": ["The remaining notes are on the crystal's structure and ground state.", "Another structure of this formula, one built by analogy in space group I4_1/a, lies 55 meV per atom below the crystal.", "Its Eu has a moment of about 6 μB, which marks it as trivalent, or nearly so. The real trivalent ion has no moment in its ground state, since its orbital moment, which is left out here, cancels its spin. r²SCAN+U also puts its one empty majority-spin 4f level at or just above the Fermi level, which closes any real gap or makes it far too narrow.", "r²SCAN puts europium's filled 4f states too high, which often closes a gap, and then makes its magnetic order unreliable. In that functional the crystal's electrons nearly fill whole bands, so the real one may well be a semiconductor."]}, "run_times": {"this_property": ["Our DFT code, r²SCAN+U single point with Bader charges (11 atoms, 720 k-points, spin-polarised): 70 s on 16 vCPUs (AMD EPYC)."]}}